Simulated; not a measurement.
{"formula": "Na2PbPa2O7", "space_group": "Imm2", "property": "refractive index and optical absorption", "method": {"name": "r²SCAN by independent particles, moved to HSE06's gap, without excitons, local fields, phonons or spin–orbit coupling", "program": "dft", "known_error": "In our tests on 54 crystals with direct gaps over 1.2 eV, it missed the refractive index measured below the gap by 3% on average, while Abbe numbers were about a quarter too high, and absorption near the edge was often only half the measured."}, "notes": ["If p, d or f levels of Pb and Pa form a band edge, spin–orbit coupling mixes them, which can brighten a weak or forbidden transition, though not one that parity forbids. r²SCAN misplaces the f levels of Pa, so the transitions from or to them are unreliable.", "The onsets share the error of HSE06's gap. In our three tests on gaps that end in an empty f level, HSE06 without spin–orbit coupling lay 0 to 1.1 eV above the measured optical gap.", "Coordinates of k are in the reciprocal axes of the conventional cell.", "The remaining notes are on the crystal's structure and ground state.", "Few compounds of Pa have been made, so a missing competing phase is likelier than usual.", "Where empty 5f levels set the gap, that in r²SCAN can be far narrower than a hybrid functional's, and we haven't tested it against measurement.", "With spin–orbit coupling a gap in r²SCAN is usually too narrow, so it needn't be nearer the real one than the gap without."], "caution": "Some of these results are doubtful; see the notes after them.", "structure": {"cell": {"a": 4.401, "b": 20.336, "c": 4.382}, "sites": [["Na", "4d", 0, 0.2564, 0], ["Pb", "2a", 0, 0, 0.3783], ["Pa", "4d", 0, 0.3903, 0.4987], ["O", "2b", 0, 0.5, 0.5685], ["O", "4d", 0, 0.0921, 0.0314], ["O", "4d", 0, 0.29, 0.4995], ["O", "4d", 0, 0.3916, 0.002]], "relaxed_in": "r²SCAN", "starting_structure": "a calculated one from the Alexandria database"}, "values": {"refractive_index_at_long_wavelengths": 1.97, "electronic_permittivity": 3.88, "refractive_index_at_589_nm": 2.02, "refractive_index_at_589_nm_by_polarisation": {"along a": 1.98, "along b": 2.04, "along c": 2.02}, "birefringence_at_long_wavelengths": 0.052, "birefringence_at_589_nm": 0.052, "abbe_number": 30, "onset_of_direct_absorption_at_1_per_μm_eV": 5.12, "onset_above_band_gap_eV": 0.23, "onset_of_direct_absorption_at_10_per_μm_eV": 5.47, "direct_absorption_at_589_nm_per_μm": 0, "efficiency_of_an_ideal_solar_cell_0.5_μm_thick_by_direct_absorption_percent": 0.0}, "ground_state": {"method": "r²SCAN", "program": "dft", "energy_above_hull_meV_per_atom": 68, "magnetic_order": "none"}, "notes_on_the_results": {"notes": ["Every transition is moved up by 1.25 eV, which makes the least direct gap 5.02 eV, as in HSE06. The band gap in HSE06 is 4.89 eV, and without phonons nothing is absorbed between the two.", "The transition across r²SCAN's least direct gap, at a point near k = (0.13, 1, 0), is weak: its Kane energy 2|p|²/m is 0.02 eV, as a mean over polarisations (0.05 along a, 0.00 along b and 0.00 along c). That is summed over the 2 transitions within about 0.03 eV of the lowest. The first transition at that point whose mean Kane energy is 1 eV or more lies 2.00 eV higher.", "The polarisations' onsets lie close together: their spread, from where one reaches 1 per μm to where all do, is 0.07 eV.", "Up to 12 eV, the mean ε₂, smoothed by 0.1 eV, has a peak of 6.3 at 7.8 eV.", "Spin–orbit coupling, which is left out, narrows the least direct gap by 0.66 eV, and may move the onsets by as much."]}, "run_times": {"this_property": ["HSE06 single point with band energies (12 atoms, 25 k-points, bands at 9 k-points): 81 s on 16 vCPUs (Intel Xeon).", "r²SCAN single point with independent-particle optics (12 atoms, 100 k-points, 50-point k-mesh for the optics, 115 bands, k·p interpolation between the k-points): 2.0 min on 4 vCPUs (Intel Xeon).", "r²SCAN single point with independent-particle optics (12 atoms, 100 k-points, 1 k-point for the optics, 47 empty bands): 50 s on 4 vCPUs (Intel Xeon).", "Together these used 33 vCPU-minutes."]}}